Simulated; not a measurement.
{"fragment": "Co(CH3CH(CH2)NC(CH3)NCH(CH3)CH3)(iPr-amd)", "formula": "CoC16H33N4", "abbreviations": {"iPr-amd": "N,N'-diisopropylacetamidinate, C8H17N2"}, "face": "Co(0001)", "about": "Part of a network of reactions for the thermal atomic layer deposition of Co on itself. The slab was cut from the crystal at rev-vdW-DF2's lattice (a = 2.478, c = 4.003 Å), and is 6.0 Å thick, with its lowest 50% of atoms held. It's a magnet in rev-vdW-DF2, with up to 1.7 μB on an atom, and the learned potentials that proposed its structures take no spin. In rev-vdW-DF2's tests of this slab with Cl, CO and an adatom, a finer k-mesh than the energies' moved an energy of adsorption by up to 0.02 eV (1.2%), a wider cell (where the site was the same) by 0.01 eV (0.7%), and more held layers by 0.02 eV (0.9%), where the percentages are of those energies' mean size. r²SCAN+rVV10 makes the clean slab a stronger magnet than rev-vdW-DF2 does (1.80 μB an atom against 1.67), and can stand apart on it: counted from CH₄ and H₂, it puts a C atom 0.67 eV higher, against at most 0.13 on the pure metals without spin.", "method": "Plane-wave PAW DFT. rev-vdW-DF2 made the structures and vibrations, from starts that learned potentials proposed, and r²SCAN+rVV10, optB88-vdW and RPBE are single points on those structures. optB88-vdW is close kin to rev-vdW-DF2, so their agreement shows little, and RPBE has no dispersion, so it binds large fragments too weakly. A star marks what is adsorbed. Each fragment is alone in its cell on a clean face, where a film that grows is crowded and rough. Energies are electronic, with no zero-point energy unless they say so. The slab is Co100, with its lowest 50 atoms held, in a cell of 1.33 nm² by 25 Å, with a dipole correction. Its k-mesh is 2×2 shifted for structures and 2×2 shifted for energies, which are extrapolated from a Gaussian smearing of 0.2 eV. Each energy had a search for lower electronic states. rev-vdW-DF2's also tested for a magnet, and the other methods have spin only where it found one. Free molecules and solids were relaxed in rev-vdW-DF2 too, in cells and meshes of their own, and each method has one cutoff for them and the slab. Atoms count as bonded within 1.22 times the sum of their covalent radii plus 0.1 Å, and hollows of different stacking aren't told apart. Wavenumbers are with the slab held still, so by the reduced mass the stretch of a bond to one of its atoms is too low, by up to about half where that atom is much the lighter.", "search": "The learned potential PET-MAD relaxed 112 starts, which were made by docking it at random sites. It then tried 96 changes to the lowest. Another learned potential relaxed 144 more starts. DFT relaxed 6 of the proposed structures. Its state came from none of those searches' starts, but from a second search or a saddle's descent.", "known_errors": ["Against 9 binding energies of H, O and small molecules on Ru, Rh and Ir, derived from measurements, the mean absolute error was 0.33 eV (29% of the mean size) in rev-vdW-DF2, 0.49 (43%) in r²SCAN+rVV10, 0.33 (29%) in optB88-vdW and 0.29 (25%) in RPBE. In rev-vdW-DF2, all of them were too strong. RPBE's error is mostly that of NH₃ and two alkanes, which it binds too weakly or not at all. In rev-vdW-DF2, 7 differences between them of over 0.2 eV (0.61 on average) were 25% off, and 100% had the right sign. So rev-vdW-DF2 missed our pass mark (0.2 eV and 25%, with differences under 50% off and 85% right in sign). Trends between faces are barely tested. No measured case had a halogen, a precursor or a large ligand, or was on Mo or a compound.", "In all 26 whole reactions that were checked against tabulated enthalpies (of metal halides, carbonyls and RuO₄), all four methods put the way from the gaseous precursor to the film too far uphill, by a mean 1.6 to 1.9 eV a molecule (47% to 57% of the mean size). Their spread doesn't show this error, and how it's shared among the steps is unknown.", "A random 75 early fragments were searched again, about three times as hard and from another seed. In rev-vdW-DF2 that found a state over 0.1 eV lower (3% of a mean formation energy) in 6 of them, by at most 0.8 eV. The larger ones among them had had about 50 to 65 starts on PET-MAD, where later ones have 112."], "first_starts_that_became_something_else_on_PET-MAD": {"Co(CH3CH(CH3)NC(CH3)NC(CH2)CH3)(iPr-amd)* + H*": 12, "Co(CH3CH(CH2)NC(CH2)NCH(CH3)CH3)(iPr-amd)* + H*": 10, "Co(CH3CH(CH2)NC(CH3)NCH(CH3)CH3)(CH3CH(CH3)NC(CH2)NCH(CH3)CH3)* + H*": 6, "Co(CH3CH(CH3)NC(CH2)NCH(CH3)CH3)(CH3CH(CH3)NC(CH3)NC(CH2)CH3)* + 2 H*": 3, "others": 12}, "formation_energy_eV": {"reaction": "Co(solid) + 16 CH4(g) + 4 NH3(g) → Co(CH3CH(CH2)NC(CH3)NCH(CH3)CH3)(iPr-amd)* + 21.5 H2(g)", "rev-vdW-DF2": 11.85, "r²SCAN+rVV10": 13.18, "optB88-vdW": 11.4, "RPBE": 19.75, "range": "8.35 eV, 59% of their mean size (1.78 eV without RPBE)", "signs": "agree"}, "in_rev-vdW-DF2": {"bonded": "Co to 4 Co; C to 2 Co; H to 1 Co; N to 1 Co (×4)", "bonds_to_the_slab_Å": {"Co1–Co(s)": [2.25, 2.26, 2.66, 2.67], "C2–Co(s)": [2.06, 2.21], "H3–Co(s)": [1.82], "N11–Co(s)": [1.99], "N17–Co(s)": [2.09], "N33–Co(s)": [2.08], "N44–Co(s)": [2.01]}, "own_bonds_Å": {"C2–H3": 1.15, "C2–C5": 1.54, "C5–C7": 1.53, "C5–N11": 1.48, "N11–C12": 1.32, "C12–C13": 1.51, "Co1–N17": 1.98, "C12–N17": 1.39, "N17–C18": 1.51, "C18–C20": 1.53, "C18–C24": 1.53, "C28–C32": 1.51, "Co1–N33": 1.98, "C32–N33": 1.4, "N33–C34": 1.51, "C34–C36": 1.53, "C34–C40": 1.53, "C32–N44": 1.32, "N44–C45": 1.49, "C45–C47": 1.53, "C45–C51": 1.53}, "bader_charge_e": -0.99, "bader_charges_e": {"Co1": 0.45, "C2": -0.3, "C5": 0.35, "C7": 0.01, "N11": -1.11, "C12": 0.94, "C13": 0.01, "N17": -1.06, "C18": 0.3, "C20": 0.01, "C24": 0.0, "C28": 0.02, "C32": 0.93, "N33": -1.05, "C34": 0.3, "C36": 0.01, "C40": 0.0, "N44": -1.1, "C45": 0.31, "C47": 0.01, "C51": 0.01}, "work_function_eV": {"clean": 5.22, "with_it": 3.22}, "d_band_centre_of_the_bonded_atoms_when_clean_eV": -1.39, "moment_of_the_cell_μB": {"clean": 165.6, "with_it": 166.1}, "largest_move_of_a_slab_atom_Å": 0.18, "wavenumbers_cm-1": "59 65 70 75 78 93 97 101 106 116 125 138 145 151 157 160 168 177 182 188 193 198 205 212 219 223 236 243 251 255 265 286 290 297 318 336 340 353 385 400 408 411 416 423 431 497 510 512 531 563 574 580 601 678 691 751 759 773 816 850 859 885 891 894 898 904 924 928 931 950 967 977 996 997 1005 1015 1032 1097 1102 1106 1108 1110 1118 1119 1131 1136 1147 1150 1189 1225 1240 1269 1271 1271 1274 1298 1301 1334 1335 1341 1341 1343 1344 1348 1351 1357 1362 1365 1374 1405 1408 1412 1417 1417 1419 1422 1425 1428 1432 1436 1436 1440 1444 1446 1453 1454 1462 1476 1497 2427 2695 2726 2774 2864 2874 2879 2888 2912 2923 2925 2928 2932 2948 2967 2971 2977 2981 2985 2986 2992 2993 2998 3000 3004 3007 3009 3010 3012 3015 3037 3101 3119", "poses_and_their_eV_above_it_on_the_structures_mesh": [["Co to 4 Co; C to 2 Co; H to 1 Co; N to 1 Co (×4)", 0.0], ["Co to 4 Co; C to 2 Co; H to 1 Co; N to 1 Co (×4)", 0.38], ["Co to 4 Co; C to 3 Co; N to 1 Co (×3)", 0.65], ["Co to 3 Co; C to 3 Co; N to 1 Co; N to 2 Co", 0.81], ["Co to 3 Co; C to 2 Co; N to 1 Co (×3); C to 1 Co (×2); N to 2 Co", 1.04], ["Co to 2 Co; C to 2 Co; N to 1 Co (×4); C to 1 Co (×2)", 1.43]], "structure_Å": "Co1 0.00 0.00 1.77; C2 4.58 -3.24 1.79; H3 4.13 -4.30 1.81; H4 5.56 -3.42 2.27; C5 3.70 -2.43 2.74; H6 3.57 -3.05 3.65; C7 4.35 -1.11 3.18; H8 5.37 -1.30 3.54; H9 3.78 -0.62 3.98; H10 4.42 -0.42 2.32; N11 2.38 -2.23 2.11; C12 1.30 -2.17 2.85; C13 1.38 -2.35 4.35; H14 1.64 -3.40 4.60; H15 2.17 -1.72 4.77; H16 0.44 -2.10 4.84; N17 0.07 -1.93 2.24; C18 -1.18 -2.45 2.89; H19 -1.89 -2.50 2.03; C20 -1.86 -1.49 3.87; H21 -1.30 -1.34 4.81; H22 -2.85 -1.89 4.12; H23 -2.01 -0.52 3.39; C24 -1.08 -3.89 3.39; H25 -0.63 -3.98 4.39; H26 -0.51 -4.51 2.68; H27 -2.10 -4.32 3.44; C28 -1.32 2.08 4.40; H29 -0.74 1.22 4.77; H30 -2.33 2.00 4.80; H31 -0.86 2.99 4.82; C32 -1.31 2.10 2.89; N33 -0.08 1.92 2.24; C34 1.18 2.42 2.91; H35 1.93 2.30 2.10; C36 1.73 1.59 4.08; H37 1.62 0.51 3.87; H38 2.81 1.80 4.17; H39 1.26 1.81 5.05; C40 1.14 3.91 3.23; H41 0.55 4.16 4.13; H42 0.73 4.48 2.38; H43 2.17 4.27 3.40; N44 -2.40 2.24 2.17; C45 -3.74 2.44 2.80; H46 -4.40 2.60 1.92; C47 -3.87 3.75 3.58; H48 -3.36 3.75 4.56; H49 -4.94 3.96 3.75; H50 -3.46 4.58 2.97; C51 -4.33 1.21 3.49; H52 -5.41 1.39 3.66; H53 -4.25 0.34 2.82; H54 -3.88 0.95 4.45; Co(s) 1.34 0.02 -0.05; Co(s) 0.03 2.14 0.18; Co(s) 0.01 -2.13 0.16; Co(s) -1.30 -0.02 -0.06; Co(s) 3.78 -4.30 0.02; Co(s) 5.00 -2.18 0.07; Co(s) 2.49 -2.13 0.12; Co(s) -2.47 2.16 0.16"}, "doubts": ["Some of these results are doubtful; see the notes after them."], "notes_on_the_results": {"doubts": ["It changes the cell's moment by +0.5 μB in rev-vdW-DF2, but by +2.9 in r²SCAN+rVV10, so their magnetic states may differ."]}, "run_times": ["a search for a fragment's poses with the learned potential PET-MAD (154 atoms): 1,713 s on 16 vCPUs (AMD EPYC).", "relaxations with a learned potential, and not DFT (154 atoms): 61 s on one shared H100.", "rev-vdW-DF2 relaxation of a slab, 7 runs (100 to 154 atoms): 225 to 2,377 s each on 16 vCPUs (AMD EPYC, AMD EPYC 9755, Intel Xeon).", "rev-vdW-DF2 single point on a slab, with a search for lower electronic states, 3 runs (100 to 154 atoms): 552 to 801 s each on 16 vCPUs (AMD EPYC 9755, Intel Xeon).", "r²SCAN+rVV10 single point on a slab, with a search for lower electronic states, 2 runs (100 to 154 atoms): 836 to 1,327 s each on 16 vCPUs (AMD EPYC 9755, Intel Xeon).", "optB88-vdW single point on a slab, with a search for lower electronic states, 2 runs (100 to 154 atoms): 289 to 857 s each on 16 vCPUs (AMD EPYC, AMD EPYC 9755).", "RPBE single point on a slab, with a search for lower electronic states, 2 runs (100 to 154 atoms): 297 to 566 s each on 16 vCPUs (AMD EPYC, AMD EPYC 9755).", "rev-vdW-DF2 force constants of an adsorbate by finite differences in the DFT code, 9 runs (154 atoms): 3,470 to 5,740 s each on 16 vCPUs (AMD EPYC 9755, Intel Xeon 6975P-C)."]}